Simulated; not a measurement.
{"formula": "SrZrO3", "space_group": "R-3", "property": "Bader charges", "method": {"name": "r²SCAN, with Bader's analysis of the density", "program": "our DFT code", "known_error": "In our tests on over 100 crystals, our DFT code's and VASP's mean charges of an element differed by 0.01 e in the median, and by about 0.3 e at most, in perchlorates, where our DFT code's match a calculation with all the electrons."}, "notes": ["A Bader charge is not an oxidation state: in a salt it's usually smaller, and in an alloy it also counts how the atoms share the space.", "Our own script averages the atoms' charges, and gives any maximum of the density on a bond between two like atoms of a non-metal or metalloid to those atoms.", "The remaining notes are on the crystal's structure and ground state.", "The gap in r²SCAN is typically 20 to 30% too narrow, by our tests."], "structure": {"cell": {"a": 5.689, "c": 16.04}, "sites": [["Sr", "6c", 0, 0, 0.1344], ["Zr", "6c", 0, 0, 0.3471], ["O", "18f", 0.0162, 0.4049, 0.926]], "relaxed_in": "r²SCAN", "starting_structure": "a calculated one from the Open Quantum Materials Database"}, "values": {"mean_charges_e": {"Sr": 1.62, "Zr": 2.62, "O": -1.41}, "mean_basin_volumes_Å3": {"Sr": 17.0, "Zr": 10.5, "O": 15.8}}, "ground_state": {"method": "r²SCAN", "program": "our DFT code", "energy_above_hull_meV_per_atom": 69, "magnetic_order": "none"}, "notes_on_the_results": {"notes": ["The remaining notes are on the crystal's structure and ground state.", "The crystal lies 69 meV per atom above another structure of this formula, a measured one (COD 1528398) in space group Pnma."]}, "run_times": {"this_property": ["Our DFT code, r²SCAN single point with Bader charges (10 atoms, 320 k-points): 13 s on 4 vCPUs (AMD EPYC)."]}}